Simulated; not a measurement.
{"formula": "Nb2NiGe", "space_group": "P2_1/m", "property": "Bader charges", "method": {"name": "r²SCAN, with Bader's analysis of the density", "program": "our DFT code", "known_error": "In our tests on over 100 crystals, our DFT code's and VASP's mean charges of an element differed by 0.01 e in the median, and by about 0.3 e at most, in perchlorates, where our DFT code's match a calculation with all the electrons."}, "notes": ["Sites are numbered by element in the order of the structure's list, and are given only where an element's atoms differ by 0.05 e or more.", "A Bader charge is not an oxidation state: in a salt it's usually smaller, and in an alloy it also counts how the atoms share the space.", "Our own script averages the atoms' charges, and gives any maximum of the density on a bond between two like atoms of a non-metal or metalloid to those atoms.", "Electrons between the atoms, as in an electride, count as an atom's unless the density has a maximum there."], "caution": "The crystal's structure or ground state is in some doubt; see the notes after the results.", "values": {"mean_charges_e": {"Nb": 1.06, "Ni": -1.06, "Ge": -1.06}, "charges_of_unlike_sites_e": {"Nb1": 1.09, "Nb2": 1.03}, "mean_basin_volumes_Å3": {"Nb": 15.0, "Ni": 14.7, "Ge": 17.5}}, "structure": {"cell": {"a": 5.128, "b": 3.638, "c": 7.094, "beta": 110.25}, "sites": [["Nb", "2e", 0.1922, 0.25, 0.427], ["Nb", "2e", 0.2022, 0.25, 0.9206], ["Ni", "2e", 0.6589, 0.25, 0.2964], ["Ge", "2e", 0.6484, 0.25, 0.7873]], "relaxed_in": "r²SCAN", "starting_structure": "a calculated one from the Alexandria database"}, "ground_state": {"method": "r²SCAN", "program": "our DFT code", "energy_above_hull_meV_per_atom": 77, "magnetic_order": "ferromagnetic", "kind_of_order_is_decided_in_this_method": false}, "notes_on_the_results": {"notes": ["The remaining notes are on the crystal's structure and ground state.", "The magnetic order is undecided, since the lowest states are too close to rank with confidence. DFT often gives a metal weak moments that the real one lacks, so this one's may not be real."]}, "run_times": {"this_property": ["Our DFT code, r²SCAN single point with Bader charges (8 atoms, 756 k-points, spin-polarised): 97 s on 16 vCPUs (Intel Xeon)."]}}